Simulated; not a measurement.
{"formula": "WSe2", "space_group": "P6_3/mmc", "property": "point defect", "of": {"defect": "Sn on W's site"}, "method": {"name": "HSE06 supercell at one k-point, with the atoms relaxed from where r²SCAN+rVV10 left them after a search in PBEsol, and corrected for its size, with r²SCAN+rVV10's changes of energy in a larger supercell of 114 atoms", "program": "VASP 6.6.1, with our DFT code for the band gap and the permittivities, and pydefect 0.10.1 for the correction", "known_error": "This sort of defect wasn't checked systematically, but donors' levels deeper than 0.1 eV were 0.3 eV from measured ones on average, and anion vacancies' 0.5 eV; those tests had no larger supercell and no relaxation in the hybrid. This method failed a later check on impurities of many sorts, though it would have passed without the cases in Ge. It missed 11 of 52 measured levels, and we allowed at most a fifth. With each missed one put at a band edge, it was off by 17% of the gap on average, and a guess of mid-gap by 24%. That leaves out 54 more, which it hadn't settled or hadn't been run for. Of the 33 in hosts other than Ge it missed 2, and was off by 9%, against that guess's 24%."}, "notes": ["Charges from +2 to −2 were calculated, in a supercell of 54 atoms whose images lie 9.9 Å apart. There, at one mean-value k-point, away from Γ, VASP relaxed 19 defect structures with PBEsol, and then, with r²SCAN+rVV10, the best at each charge that the defect held. A relaxation stops, often at its first step in the second functional, once it is predicted to gain under 4 meV more in the first or 8 meV in the second, and that gain is counted. One that runs out of steps may have up to 50 meV left. The size correction (after Kumagai and Oba) uses a static permittivity of 6.4 to 14.6 by axis.", "Each charge's spin was chosen at a k-point that splits degenerate levels, and in PBEsol unless another came close there, so a higher one may be the true one. An electron that might trap itself beside it wasn't sought. Only the nearest neighbours are listed, so longer bonds may be left out.", "The remaining notes are on the crystal's structure and ground state.", "The gap in r²SCAN+rVV10 is typically 20 to 30% too narrow, by our tests."], "caution": "Some of these results are doubtful; see the notes after them.", "structure": {"cell": {"a": 3.3, "c": 13.149}, "sites": [["W", "2c", "1/3", "2/3", 0.25], ["Se", "4f", "1/3", "2/3", 0.6233]], "relaxed_in": "r²SCAN+rVV10", "starting_structure": "a measured one from the Crystallography Open Database"}, "values": {"host_band_gap_eV": 1.52, "stable_charges": [1, 0, -1, -2], "transition_levels": [{"charges": "+1/0", "above_valence_band_eV": 0.07, "below_conduction_band_eV": 1.45}, {"charges": "0/-1", "above_valence_band_eV": 0.6, "below_conduction_band_eV": 0.93}, {"charges": "-1/-2", "above_valence_band_eV": 1.16, "below_conduction_band_eV": 0.36}], "capture_of_a_carrier": {"charge_before": 0, "captures": "electron", "zero_phonon_line_eV": 0.93, "relaxation_energy_eV": 0.07, "mean_phonon_energy_meV": null, "huang_rhys_factor": null, "classical_barrier_to_nonradiative_capture_eV": null, "emission_peak_if_radiative_eV": 0.86, "emission_width_at_300_K_eV": 0.14}}, "ground_state": {"method": "r²SCAN+rVV10", "program": "our DFT code", "energy_above_hull_meV_per_atom": 0, "magnetic_order": "none"}, "notes_on_the_results": {"notes": ["VASP then relaxed the perfect cell and five of the defect's structures in HSE06, on the same lattice but without dispersion forces. The perfect cell's atoms moved by up to 0.02 Å, which gained 0.13 eV, and the defect's structures were given the same moves beforehand. The valence-band top is the perfect cell's highest level, moved by r²SCAN's step from its k-point to the true top. The gap of 1.52 eV is HSE06's by our DFT code on r²SCAN's structure, plus the 0.02 eV by which relaxing widened it at the cell's k-point. These values leave out spin–orbit coupling, which narrows the ground state's gap by 0.08 eV.", "With r²SCAN+rVV10, VASP also relaxed the states that are stable or nearly so in a larger supercell, of 114 atoms whose images lie 14.4 Å apart, and corrected them likewise. That changed their energies by +0.29 eV at +2, +0.05 eV at +1, +0.04 eV at 0, −0.09 eV at −1 and −0.27 eV at −2. HSE06 wasn't run in that cell, and its energies at those charges are given the same changes. A still larger cell might move a level by up to as much again, either way.", "As the Fermi level rises through the gap, the defect's charge goes from +1 to 0, then −1, then −2. (+1/0) lies 0.07 eV above the valence-band top and 1.45 eV below the conduction-band bottom. (0/−1) lies 0.60 eV above the valence-band top and 0.93 eV below the conduction-band bottom. (−1/−2) lies 1.16 eV above the valence-band top and 0.36 eV below the conduction-band bottom.", "Counting from the valence-band top, the study from r²SCAN+rVV10's energies, in HSE06's gap of 1.50 eV on r²SCAN's structure, has (+1/0) at 0.10 eV; (0/−1) at 0.55 eV; (−1/−2) at 1.05 eV.", "At a charge of 0, with two unpaired electrons and 78% of the atoms' spin on five W, it has 6 Se at 2.63 Å, where W had 6 Se at 2.52 Å. At a charge of −1, with one unpaired electron and 63% of the atoms' spin on two W, it has 6 Se at 2.60 to 2.69 Å, where W had 6 Se at 2.52 Å. At a charge of +1, with one unpaired electron and 65% of the atoms' spin on two W, it has 6 Se at 2.63 to 2.67 Å, where W had 6 Se at 2.52 Å. At a charge of −2, it has 6 Se at 2.62 Å, where W had 6 Se at 2.52 Å.", "The defect's own relaxation in HSE06 gained 0.02 eV at +2, 0.01 eV at +1, 0.01 eV at 0, 0.01 eV at −1 and 0.01 eV at −2.", "At a charge of 0 the defect can capture an electron from the conduction-band bottom, which frees 0.93 eV. The atoms then move, by 2.1 amu^½ Å in mass-weighted distance, and give 0.07 eV to phonons, so the emission peaks at 0.86 eV. They relax too little within the cell for the phonons' energy to be told from noise, but by a classical estimate the band is 0.14 eV wide at half its height at 300 K. As it came, that energy is 15 meV, for a Huang–Rhys factor of 4.4, which is only for information. The two states' parabolas cross 2.8 eV up, which is the classical barrier to capture without light. Any error in HSE06's gap passes into these energies. With so little relaxation the barrier can't be told from noise either. In our one test, HSE06 put the emission of C in GaN 0.6 eV too low.", "In r²SCAN another spin lay about as low at a charge of 0. The hybrid wasn't run with that spin, so such a charge may be more stable than it seems here.", "The level (+1/0) lies so near the valence-band top that the charge +1 may not be stable.", "The functionals r²SCAN+rVV10, HSE06 and DD-RSH-CAM agree that this defect can turn positive (a donor level) or negative (an acceptor level), and that it is stable at a charge of +1, 0, −1 and −2. A level counts here however deep it is, and needn't dope the crystal. Of the levels that can be compared, (−1/−2) differs most: r²SCAN+rVV10, HSE06 and DD-RSH-CAM put it 70%, 76% and 77% of the way up their gaps, and differ by 7% of the gap. These results aren't independent: each hybrid starts from r²SCAN+rVV10's structures and spins and tries no other charge, and r²SCAN+rVV10 takes HSE06's band edges.", "Across a series of dopants on W's site in this crystal, r²SCAN+rVV10, HSE06 and DD-RSH-CAM mostly agree on the trend of the levels that all three give as values. Among 15 dopants, 109 pairs of those levels have the same charges and lie at least 5% of the gap apart in some functional, and all three put 108 of these pairs in the same order. That leaves out any level that one of them doesn't settle, on which they may agree less. On whether a dopant can turn positive, negative, both or neither anywhere in the gap, they agree for 13 of the 15 whose stable charges all three give."]}, "run_times": {"this_property": ["Our DFT code, r²SCAN single point, 2 runs (6 atoms): 4 s (363 k-points) and 6 s (98 k-points) on 4 vCPUs.", "Our DFT code, r²SCAN single point with band energies, 3 runs (6 atoms): from 4 s (98 k-points, bands at 27 k-points) to 15 s (243 k-points, bands at 4 k-points) on 4 vCPUs, summing to 28 s.", "Our DFT code, HSE06 single point with band energies (6 atoms, 128 k-points, bands at 3 k-points): 21 s on 16 vCPUs (AMD EPYC).", "Our DFT code, r²SCAN DFPT Γ-point phonons, permittivity and Born charges with their ground state (6 atoms, 128 k-points, further k-points of its own for the field's response): 44 s on 4 vCPUs (AMD EPYC 9R45).", "pydefect, finite-size charge corrections, 29 runs: 2 to 3 s each on 4 vCPUs (AMD EPYC), summing to 65 s.", "Its runs, timed or not, include those on the perfect crystal, and the semilocal search for the defect's structures."]}}